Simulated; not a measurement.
{"formula": "Ba3Mg2Cu2P4", "space_group": "P-3m1", "property": "phonon spectrum", "method": {"name": "harmonic phonons by finite displacements in r²SCAN", "program": "The DFT code for the forces and phonopy 4.13 for the interpolation, with our own scripts for the force constants and sums", "known_error": "In our tests of r²SCAN on insulators without moments, the highest optical frequency at Γ, without any longitudinal shift, was typically 1.3% from the measured one (91 crystals) and the entropy at 298 K 1.2% (62), with nine in ten within about 6 and 4%, but one soft polar mode was 30% too low."}, "notes": ["The force constants are from frozen waves at 4 distinct wavevectors, on a superlattice that is at least 8 Å across. The softest waves were calculated again with more k-points.", "On a superlattice under 10 Å across the displacements may be off by 5% or more, since it has few of the long waves on which they rest.", "The sums over the modes are given whether or not the crystal survives to each temperature, and leave out anharmonicity and thermal expansion.", "An instability between the calculated wavevectors could be missed, as could a weak one to a uniform strain.", "The Debye temperature is that of a Debye spectrum with the same mean frequency, and can lie far from the usual one, which rests on the sound waves.", "The dispersion's lines are in the reciprocal axes of the conventional cell, and run from Γ up to the wave that doubles the primitive cell. A point with * is interpolated, which is least sure for the lowest branches, and can make a real mode imaginary. On a superlattice under 10 Å across, a low mode with * can be off by half or more, as one was in our test of HfVGe. Without the LO–TO splitting, its longitudinal modes may be too low at ζ = 0, and any interpolated point is less sure."], "caution": "Some of these results are doubtful; see the notes after them.", "structure": {"cell": {"a": 4.276, "c": 16.753}, "sites": [["Ba", "1a", 0, 0, 0], ["Ba", "2c", 0, 0, 0.2706], ["Mg", "2d", "1/3", "2/3", 0.4442], ["Cu", "2d", "1/3", "2/3", 0.8645], ["P", "2d", "1/3", "2/3", 0.1353], ["P", "2d", "1/3", "2/3", 0.6018]], "relaxed_in": "r²SCAN", "starting_structure": "a calculated one, made by putting other elements into a structure from the Materials Project or the Crystallography Open Database and relaxing it with the learned potential PET-OMat"}, "values": {"has_imaginary_modes": false, "highest_frequency_cm-1": 356, "optical_frequencies_at_gamma_cm-1": [52, 52, 57, 57, 88, 94, 94, 96, 96, 97, 107, 107, 133, 136, 157, 157, 158, 198, 198, 200, 202, 202, 227, 270, 287, 312, 312, 318, 318, 345], "frequencies_at_zone_boundary_cm-1": {"A": [29, 29, 31, 31, 46, 51, 68, 68, 87, 87, 103, 103, 105, 105, 124, 125, 142, 157, 157, 171, 198, 198, 203, 203, 223, 233, 270, 287, 312, 312, 318, 318, 356], "L": [67, 71, 75, 77, 79, 79, 86, 100, 102, 104, 105, 121, 124, 132, 134, 140, 166, 177, 180, 193, 221, 231, 233, 233, 235, 259, 262, 273, 292, 297, 312, 318, 338], "M": [67, 71, 74, 76, 79, 80, 88, 97, 102, 104, 107, 121, 123, 133, 134, 140, 168, 173, 182, 193, 221, 231, 233, 233, 235, 258, 264, 273, 292, 297, 312, 318, 338]}, "dispersion_cm-1": {"(ζ, 0, 0)": {"ζ = 0": [0, 0, 0, 52, 52, 57, 57, 88, 94, 94, 96, 96, 97, 107, 107, 133, 136, 157, 157, 158, 198, 198, 200, 202, 202, 227, 270, 287, 312, 312, 318, 318, 345], "ζ = 1/4*": [53, 60, 66, 69, 70, 71, 87, 92, 98, 98, 102, 110, 112, 119, 131, 134, 153, 172, 174, 185, 202, 216, 217, 222, 230, 233, 248, 271, 302, 304, 315, 324, 337], "ζ = 1/2": [67, 71, 74, 76, 79, 80, 88, 97, 102, 104, 107, 121, 123, 133, 134, 140, 168, 173, 182, 193, 221, 231, 233, 233, 235, 258, 264, 273, 292, 297, 312, 318, 338]}, "(ζ, ζ, 0)": {"ζ = 0": [0, 0, 0, 52, 52, 57, 57, 88, 94, 94, 96, 96, 97, 107, 107, 133, 136, 157, 157, 158, 198, 198, 200, 202, 202, 227, 270, 287, 312, 312, 318, 318, 345], "ζ = 1/3*": [66, 71, 78, 83, 83, 91, 91, 94, 94, 114, 119, 125, 125, 139, 139, 164, 164, 165, 194, 194, 222, 222, 237, 252, 252, 253, 253, 270, 270, 310, 319, 319, 323], "ζ = 1/2": [67, 71, 74, 76, 79, 80, 88, 97, 102, 104, 107, 121, 123, 133, 134, 140, 168, 173, 182, 193, 221, 231, 233, 233, 235, 258, 264, 273, 292, 297, 312, 318, 338]}, "(0, 0, ζ)": {"ζ = 0": [0, 0, 0, 52, 52, 57, 57, 88, 94, 94, 96, 96, 97, 107, 107, 133, 136, 157, 157, 158, 198, 198, 200, 202, 202, 227, 270, 287, 312, 312, 318, 318, 345], "ζ = 1/4*": [15, 15, 26, 43, 43, 64, 64, 69, 90, 90, 100, 100, 106, 106, 113, 132, 140, 157, 157, 165, 198, 198, 202, 202, 209, 231, 270, 286, 312, 312, 318, 318, 351], "ζ = 1/2": [29, 29, 31, 31, 46, 51, 68, 68, 87, 87, 103, 103, 105, 105, 124, 125, 142, 157, 157, 171, 198, 198, 203, 203, 223, 233, 270, 287, 312, 312, 318, 318, 356]}}, "density_of_states": {"bin_width_cm-1": 20, "percent_of_modes": [0, 1, 2, 14, 11, 9, 11, 2, 6, 4, 6, 10, 5, 4, 3, 8, 4, 0]}, "mean_frequency_cm-1": 173, "mean_frequency_by_element_cm-1": {"Ba": 89, "Mg": 250, "Cu": 115, "P": 226}, "debye_temperature_of_the_mean_frequency_K": 332, "widest_gap_cm-1": 0, "zero_point_energy_meV_per_atom": 32.1, "vibrational_free_energy_meV_per_atom": {"50 K": 32, "100 K": 28, "200 K": 8, "298 K": -22, "600 K": -157, "1000 K": -394}, "vibrational_entropy_J_per_K_mol_atoms": {"50 K": 3.8, "100 K": 11.7, "200 K": 24.8, "298 K": 33.8, "600 K": 50.6, "1000 K": 63.2}, "isochoric_heat_capacity_J_per_K_mol_atoms": {"50 K": 7.6, "100 K": 15.5, "200 K": 21.5, "298 K": 23.3, "600 K": 24.5, "1000 K": 24.8}, "isochoric_specific_heat_at_298_K_J_per_g_K": 0.36, "mean_on_site_force_constant_N_per_m": {"Ba": 72, "Mg": 97, "Cu": 53, "P": 100}, "rms_displacement_along_one_axis_at_298_K_Å": {"Ba": 0.095, "Mg": 0.093, "Cu": 0.106, "P": 0.088}, "rms_displacement_along_one_axis_at_0_K_Å": {"Ba": 0.039, "Mg": 0.056, "Cu": 0.05, "P": 0.052}, "rms_displacement_by_axis_at_298_K_Å": {"Ba": {"c": 0.095, "perpendicular to c": 0.094}, "Mg": {"c": 0.09, "perpendicular to c": 0.094}, "Cu": {"c": 0.095, "perpendicular to c": 0.112}, "P": {"c": 0.094, "perpendicular to c": 0.085}}}, "ground_state": {"method": "r²SCAN", "program": "dft", "energy_above_hull_meV_per_atom": 8, "magnetic_order": "none"}, "notes_on_the_results": {"notes": ["With so small a gap the electrons are smeared by 0.15 eV, as a metal's are, which can put some of them across it.", "The band gap in r²SCAN is too small for Born charges, so the LO–TO splitting is left out near Γ, and the top of each band of modes may be too low. So may the highest frequency, and any gap between the bands may be too wide or not be real.", "The zone's boundary is listed only where a wave doubles the cell. The softest mode there has 62% of its kinetic energy on Ba, 26% on Cu and 12% on P, and moves the atoms mostly perpendicular to c. Ba moves furthest.", "The spectrum has no gap wider than 6 cm⁻¹.", "The remaining notes are on the crystal's structure and ground state.", "In r²SCAN, a gap as narrow as this crystal's is often half the real one, or less."]}, "run_times": {"this_property": ["r²SCAN single point (11 atoms, 288 k-points): 20 s on 4 vCPUs (AMD EPYC).", "r²SCAN single point, 49 runs: from 13 s (11 atoms, 768 k-points) to 3.2 min (22 atoms, 384 k-points) on 16 vCPUs, summing to 39 min.", "phonopy, phonon spectrum and thermal properties from given force constants (11 atoms): 2 s on 4 vCPUs (Intel Xeon).", "phonopy, phonon density of states from given force constants (11 atoms): 1 s on 4 vCPUs (Intel Xeon).", "phonopy, phonon dispersion from given force constants (11 atoms): 1 s on 4 vCPUs (Intel Xeon).", "Together these used 10 vCPU-hours."]}}